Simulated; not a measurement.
{"formula": "SrMg2Si2", "space_group": "I4/mmm", "property": "optical response and colour of a metal", "method": {"name": "r²SCAN", "program": "dft", "known_error": "In our tests on 21 metals, its reflectance near 633 nm missed the measured one by 4 percentage points in the median, but by 19 to 28 in copper, TiN and AuAl₂, and in an earlier test by 38 in VN."}, "notes": ["The spectrum is that of independent particles, without local fields or spin–orbit coupling. The free electrons' damping isn't calculated, but taken as 0.1 eV. The transitions between bands are smeared by 0.1 eV, and their lifetimes, which would smooth peaks and dips, are left out.", "A reflectance is a flat surface's at normal incidence, and the colour is that of its mirror reflection in daylight. They and ε are means over polarisations. The film is free-standing and has that mean ε, and the sunlight is AM1.5G. The sphere is far smaller than the wavelength, and a value for a range is a mean over photon energy.", "The lowest plasmon is taken as the first energy at which ε₁ rises through zero with an ε₂ under 2, or under 5 if that zero is sharp. The strongest peak of energy loss can lie far higher. Over 8 eV ε₁ often grazes zero, so the plasmon can be many eV wide, and another zero could have counted. Its energy hasn't been tested against measurement."], "structure": {"cell": {"a": 4.496, "c": 11.154}, "sites": [["Sr", "2a", 0, 0, 0], ["Mg", "4d", 0, 0.5, 0.25], ["Si", "4e", 0, 0, 0.3905]], "relaxed_in": "r²SCAN", "starting_structure": "a calculated one from the Open Quantum Materials Database"}, "values": {"unscreened_plasma_energy_of_free_electrons_eV": 2.62, "least_unscreened_plasma_energy_over_polarisations_eV": 2.54, "polarisation_of_plasmon_and_onset": "none, as they are those of the mean ε", "lowest_plasmon_eV": 13.08, "interband_onset_eV": null, "reflectance_percent": {"450 nm": 46, "550 nm": 51, "633 nm": 47, "650 nm": 47}, "permittivity_at_633_nm": {"ε1": 12, "ε2": 17}, "interband_ε2": {"0.5 eV": 5.6, "0.75 eV": 5.0, "1 eV": 5.9, "1.25 eV": 6.5, "1.5 eV": 13, "2 eV": 17, "3 eV": 15, "5 eV": 6.7}, "colour_CIELAB": {"L*": 76, "a*": -3, "b*": 3, "C*": 5}, "sunlight_absorbed_by_an_opaque_piece_percent": 56, "daylight_through_a_10_nm_film_percent": 23, "width_of_hyperbolic_range_eV": 0.0, "absorption_of_a_small_sphere_in_water_um2_per_um3": {"400 to 700 nm": 11, "700 to 1350 nm": 2.6}, "mean_interband_ε2_from_800_to_2500_nm": 6.7}, "ground_state": {"method": "r²SCAN", "program": "dft", "energy_above_hull_meV_per_atom": 0, "magnetic_order": "none"}, "notes_on_the_results": {"notes": ["The free electrons' plasma energy is 2.62 eV (2.5 across c and 2.8 along c). The mean ε₁ first rises through zero at 0.65 eV, but with an ε₂ of 7.3 that is too damped to count as a plasmon. The lowest zero that is sharp, or has little loss, is the plasmon at 13.08 eV.", "Up to 8 eV, the mean ε₂ of the transitions between bands has local peaks of 20 at 2.3 eV and 18 at 3.6 eV. It is already over 1 at 0.3 eV, the lowest energy that is looked at, so no onset is given. A clear window, in which it stays under 1 just above the plasmon, is looked for only where the plasmon lies under 5 eV.", "At 633 nm, by axis, ε is 16 + 11i across c and 3.2 + 30i along c. Depending on the polarisation, it reflects 42% across c and 58% along c, a contrast of 16 points.", "Between 0.5 and 5 eV, a small sphere of it in water absorbs with its most prominent peak at 0.67 eV, where its cross-section for each volume is 9.6 μm² per μm³ and ε is −2.8 + 5.4i for the polarisation that absorbs most. By 5 eV that cross-section has risen further, to 76. The sphere's plasmon needs ε₁ near −3.5 and a small ε₂.", "From 3.30 eV to 4.09 eV, ε₁ is negative for one polarisation and positive for another, and that is the widest of several such stretches. But to count as hyperbolic it has to be larger in size than ε₂ in both, and no such range is 0.05 eV wide. Within that stretch it comes nearest at 3.54 eV, where ε is 4.6 + 16i across c and −6.8 + 22i along c."]}, "run_times": {"this_property": ["r²SCAN single point with independent-particle optics (5 atoms, 512 k-points, 38 empty bands): 2.4 min on 4 vCPUs (AMD EPYC)."]}}